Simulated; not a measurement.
{"formula": "Zn2GeSiN4", "space_group": "I-4", "property": "point defect", "of": {"defect": "Ge vacancy"}, "method": {"name": "r²SCAN supercell at one k-point, searched from several starting structures in PBEsol, corrected for its size, and set against HSE06's band edges", "program": "VASP 6.6.1, with our DFT code for the band edges and the permittivity, our DFT code for the search for higher spins, and pydefect 0.10.1 for the correction", "known_error": "This sort of defect wasn't checked systematically, but donors' levels deeper than 0.1 eV were 0.4 eV from measured ones on average, and anion vacancies' 0.6 eV; formation energies were 0.5 eV off for Schottky and Frenkel pairs, nearly all in halides, and a like calculation of neutral oxygen vacancies was 0.8 eV off."}, "notes": ["Charges from +4 to −4 were calculated, in a supercell of 80 atoms whose images lie 9.6 Å apart. There, at one mean-value k-point, away from Γ, VASP relaxed 57 defect structures with PBEsol, and then, with r²SCAN, the best at each charge that the defect held. A relaxation stops, often at its first step in the second functional, once it is predicted to gain under 4 meV more in the first or 8 meV in the second, and that gain is counted. One that runs out of steps may have up to 50 meV left. The size correction (after Kumagai and Oba) uses a static permittivity of 9.5 to 9.8 by axis.", "At a charge of −2 or above, the vacancy's holes can bond the anions around it in many ways. So further starting structures brought those anions together, or moved one towards the empty site. The most promising new structures, if any, were also relaxed in r²SCAN, and count where it finds them clearly lower. A still lower one isn't ruled out.", "The remaining notes are on the crystal's structure and ground state.", "The gap in r²SCAN is typically 20 to 30% too narrow, by our tests."], "caution": "Some of these results are doubtful; see the notes after them.", "structure": {"cell": {"a": 4.496, "c": 8.515}, "sites": [["Zn", "2a", 0, 0, 0], ["Zn", "2c", 0, 0.5, 0.25], ["Ge", "2b", 0, 0, 0.5], ["Si", "2d", 0, 0.5, 0.75], ["N", "8g", 0.2059, 0.2607, 0.6299]], "relaxed_in": "r²SCAN", "starting_structure": "a calculated one from the Open Quantum Materials Database"}, "values": {"host_band_gap_eV": 4.0, "stable_charges": null, "transition_levels": [{"charges": "+4/+3", "above_valence_band_eV": 0.69, "below_conduction_band_eV": 3.32}, {"charges": "+3/+2", "above_valence_band_eV": 1.0, "below_conduction_band_eV": 3.01}, {"charges": "+2/0", "above_valence_band_eV": null, "below_conduction_band_eV": null}, {"charges": "0/-2", "above_valence_band_eV": null, "below_conduction_band_eV": null}, {"charges": "-2/-4", "above_valence_band_eV": null, "below_conduction_band_eV": null}], "formation_energy_with_fermi_level_at_valence_band_top_eV": {"+4": null, "+3": null, "+2": null, "+1": null, "0": null, "-1": 9.91, "-2": 11.67, "-4": null}, "formation_energy_with_fermi_level_in_mid_gap_eV": null, "growth_for_these_energies": {"chemical_potentials_from_elements_at_0_K_eV": {"Ge": 0.0}, "in_equilibrium_with": ["the phases into which the crystal would decompose, in its place", "elemental Ge", "elemental Zn", "solid ZnGeN₂ from the Materials Project"]}, "unpaired_electrons": {"+4": null, "+3": null, "+2": null, "0": null, "-2": 2, "-4": null}}, "ground_state": {"method": "r²SCAN", "program": "our DFT code", "energy_above_hull_meV_per_atom": 9, "magnetic_order": "none"}, "notes_on_the_results": {"notes": ["Aligned by the mean electrostatic potential, HSE06's valence-band top lies 0.70 eV below r²SCAN's, and its conduction-band bottom 0.25 eV above r²SCAN's, whose gap is 3.05 eV with the supercell's settings. Unless it is said below, a deep level stays put while those edges move, so its depth changes by that edge's shift.", "At a charge of −4, its 4 nearest N (at first 1.86 Å away) move about 0.15 Å outwards. At a charge of −2, with two unpaired electrons and 35% of the atoms' spin on one N, one Zn atom nearby moves 3.1 Å, into the empty site, and then has 4 N at 1.96 to 2.03 Å. At a charge of 0, with four unpaired electrons and 75% of the atoms' spin on four N, its 4 nearest N (at first 1.86 Å away) move about 0.25 Å outwards. At a charge of +2, one N atom nearby moves 2.0 Å, into the empty site, and then has 3 N at 1.53 Å. At a charge of +3, with one unpaired electron and 48% of the atoms' spin on one N, one N atom nearby moves 2.3 Å, into the empty site, and then has 3 N at 1.44 Å.", "By these energies the crystal can't form from N₂ at 1000 K and 1 bar (−1.03 eV for N), so, of the growths that its competing phases allow, the one that needs the least of that gas is taken, whether or not it is the best. These energies put the crystal 9 meV per atom above its competing phases of other formulas, which is within the functional's error, so it is taken as level with them, which narrows the chemical potentials' range or fixes them.", "Where a closed shell's last filled and first empty orbitals lay close in energy and were at least partly localised, our DFT code relaxed it in r²SCAN both without spin and as a triplet. For the charge of −2, where they lay 0.10 eV apart, the triplet was then relaxed in VASP too, and there it lies 0.42 eV lower than the closed shell, and so takes its place. No state with opposed spins and no net moment was sought.", "With the Fermi level at the valence-band top, Si on Ge's site and a distant vacancy of Si together cost 0.8 eV less, so there this vacancy may turn into such a pair.", "The size correction reaches 4.2 eV, so the energy at a charge of +4 and −4 is less sure. The level (+4/+3) lies inside r²SCAN's own valence band, and would leave the gap if it moved with that edge to HSE06's. Its structure at a charge of +4 isn't described here, and may differ by bonds that are broken or made. Each charge's spin was chosen at a k-point that splits degenerate levels, and in PBEsol unless another came close there or a triplet was run as above, so a higher one may be the true one. At a charge of −2 it has in effect become Zn on Ge's site beside a vacancy of Zn. At a charge of +2 and +3 it has in effect become N on Ge's site beside a vacancy of N. No barrier to that change was calculated, so a plain vacancy may persist, with other levels. Only the nearest neighbours are listed, so longer bonds may be left out. HSE06 often makes so wide a gap too narrow, by a few tenths of an eV or, in the widest, by over 2 eV, so levels may lie further from one edge or both than is given, and one just inside the true gap may be missed. The edges' error also passes into the formation energies of charged states, and of those with a shallow or localised carrier.", "Another form of this crystal is 4 meV per atom lower, so this one may be unstable to a distortion that this supercell can't hold.", "Separate calculations, on this crystal or similar ones, suggest that, at a charge of +4, +3, +2, +1, 0, −3 or −4, the vacancy may have a lower structure than this search found. So the values that this is estimated to change most aren't given, and others may be off by some tenths of an eV. The other values and notes are for the structures that were found, which may persist behind a barrier that wasn't calculated.", "At some charges this defect may be lower with a carrier that traps itself beside it, since such a trap wasn't sought at every charge. So the values that this is likeliest to change aren't given, and the others are for the structures that were found."]}, "run_times": {"this_property": ["Our DFT code, r²SCAN single point (8 atoms, 5×5×5 k-mesh): 5 s on 4 vCPUs (AMD EPYC).", "Our DFT code, HSE06 single point with band energies (8 atoms, 75 k-points, bands at 3 k-points): 25 s on 16 vCPUs (AMD EPYC).", "Our DFT code, r²SCAN single point with band energies (8 atoms, 245 k-points, bands at 4 k-points): 7 s on 4 vCPUs (AMD EPYC).", "Our DFT code, r²SCAN DFPT Γ-point phonons, permittivity and Born charges with their ground state (8 atoms, 5×5×5 k-mesh, further k-points of its own for the field's response): 21 s on 16 vCPUs (Intel Xeon).", "pydefect, finite-size charge corrections, 69 runs: 2 to 5 s each on 4 vCPUs, summing to 2.6 min.", "Our DFT code, r²SCAN relaxation of a supercell's atoms, to compare its spins, 2 runs (79 atoms, 1 k-point): 1.7 min (2 steps) and 6.7 min (spin-polarised, 4 steps) on 4 vCPUs (Intel Xeon).", "Its runs, timed or not, include those on the perfect crystal, and any on an element, but not those behind its hull of competing phases."]}}